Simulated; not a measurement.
{"formula": "Cr2C", "space_group": "Pnnm", "property": "plasma frequency and Fermi velocity", "method": {"name": "r²SCAN", "program": "The DFT code and BoltzTraP2 26.3.1", "known_error": "In our tests on 28 metals, its plasma frequencies missed the measured ones by 13% in the median and were mostly too high, most of all in the magnets Fe and FeSn, at 1.7 and 2.6 times the measured."}, "notes": ["BoltzTraP2 interpolated the bands from 1307 irreducible k-points. The sums over the Fermi surface are at 300 K, without spin–orbit coupling. The plasma frequency is Drude's, unscreened. All electrons are taken to have one mean free path λ, which isn't calculated. Correlations that make electrons heavier are left out.", "These are the figures of the magnetic order that is given, and can change much with that order.", "The remaining notes are on the crystal's structure and ground state.", "r²SCAN puts the magnetic metals Cr, Fe and Co too low in energy beside many of their compounds, so one that has been made can seem unstable, most of all where that element is among its competing phases.", "r²SCAN can give a metal moments that are too large, or that the real one lacks, and can choose the wrong order."], "caution": "Some of these results are doubtful; see the notes after them.", "values": {"plasma_frequency_eV": 1.4, "rms_fermi_velocity_1e5_m_per_s": 1.67, "resistivity_times_mean_free_path_1e-16_ohm_m2": 43.5, "lowest_plasma_frequency_eV": 0.74, "highest_plasma_frequency_eV": 1.76, "resistivity_times_mean_free_path_along_best_axis_1e-16_ohm_m2": 28.9, "resistivity_times_mean_free_path_along_worst_axis_1e-16_ohm_m2": 132}, "structure": {"cell": {"a": 4.53, "b": 4.77, "c": 2.941}, "sites": [["Cr", "4g", 0.2453, 0.3545, 0], ["C", "2a", 0, 0, 0]], "relaxed_in": "r²SCAN", "starting_structure": "a calculated one from the Alexandria database"}, "ground_state": {"method": "r²SCAN", "program": "dft", "energy_above_hull_meV_per_atom": 13, "magnetic_order": "antiferromagnetic"}, "notes_on_the_results": {"notes": ["The plasma frequency is 1.76 eV along a, 1.49 along c and 0.74 along b, with a root mean square of 1.40. On their own k-mesh, these sums have 0.29 states per eV and atom at the Fermi level.", "The resistivity times λ is 28.9 × 10⁻¹⁶ Ω m² along a, 37.3 along c and 132 along b, with a harmonic mean of 43.5.", "In this method it has few carriers, whose number rests on a slight overlap of the bands, so these figures are only rough.", "The remaining notes are on the crystal's structure and ground state.", "Another structure of this formula, one built by analogy with a form of V₂C, in space group Pbcn, lies 8 meV per atom below the crystal."]}, "run_times": {"this_property": ["r²SCAN single point with band energies, 6 runs (6 atoms, 1,344 k-points, spin-polarised): from 14 s to 25 s (both of those: bands at 320 k-points) on 16 vCPUs, summing to 1.8 min.", "BoltzTraP2, band interpolation and Boltzmann transport, 3 runs (6 atoms, 8 bands): from 5 s (192 irreducible k-points) to 24 s (1,307 irreducible k-points) on 4 vCPUs (AMD EPYC), summing to 35 s.", "Together these used 31 vCPU-minutes."]}}